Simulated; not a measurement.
{"formula": "Zr4Ta2Al3C3", "space_group": "C2/c", "property": "plasma frequency and Fermi velocity", "method": {"name": "r²SCAN", "program": "The DFT code and BoltzTraP2 26.3.1", "known_error": "In our tests on 28 metals, its plasma frequencies missed the measured ones by 13% in the median and were mostly too high, most of all in the magnets Fe and FeSn, at 1.7 and 2.6 times the measured."}, "notes": ["BoltzTraP2 interpolated the bands from 3383 irreducible k-points. The sums over the Fermi surface are at 300 K, without spin–orbit coupling. The plasma frequency is Drude's, unscreened. All electrons are taken to have one mean free path λ, which isn't calculated. Correlations that make electrons heavier are left out."], "structure": {"cell": {"a": 9.73, "b": 5.623, "c": 14.515, "beta": 102.97}, "sites": [["Zr", "8f", 0.1146, 0.0788, 0.0935], ["Zr", "8f", 0.2165, 0.0856, 0.4065], ["Ta", "8f", 0.0588, 0.4145, 0.9196], ["Al", "4e", 0, 0.874, 0.25], ["Al", "8f", 0.1454, 0.4378, 0.2489], ["C", "4c", 0.25, 0.25, 0], ["C", "8f", 0.081, 0.257, 0.5001]], "relaxed_in": "r²SCAN", "starting_structure": "a calculated one from the Open Quantum Materials Database"}, "values": {"plasma_frequency_eV": 2.84, "rms_fermi_velocity_1e5_m_per_s": 4.15, "resistivity_times_mean_free_path_1e-16_ohm_m2": 27.1, "lowest_plasma_frequency_eV": 2.58, "highest_plasma_frequency_eV": 3.0, "resistivity_times_mean_free_path_along_best_axis_1e-16_ohm_m2": 25.9, "resistivity_times_mean_free_path_along_worst_axis_1e-16_ohm_m2": 28.5}, "ground_state": {"method": "r²SCAN", "program": "dft", "energy_above_hull_meV_per_atom": 29, "magnetic_order": "none"}, "notes_on_the_results": {"notes": ["The plasma frequency is 3.00 eV along a, 2.93 along b and 2.58 normal to the ab plane, with a root mean square of 2.84. On their own k-mesh, these sums have 0.29 states per eV and atom at the Fermi level.", "The resistivity times λ is 25.9 × 10⁻¹⁶ Ω m² at 6° from a, 27.1 along b and 28.5 at 6° from the normal to the ab plane, with a harmonic mean of 27.1."]}, "run_times": {"this_property": ["r²SCAN single point with band energies, 13 runs (24 atoms, 120 k-points): from 19 s (bands at 61 k-points) to 98 s (bands at 846 k-points) on 16 vCPUs (AMD EPYC), summing to 13 min.", "BoltzTraP2, band interpolation and Boltzmann transport, 4 runs (24 atoms, 9 bands): from 3 s (61 irreducible k-points) to 9 s (1,116 irreducible k-points) on 4 vCPUs (AMD EPYC), summing to 18 s.", "BoltzTraP2, band interpolation and Boltzmann transport (24 atoms, 9 bands, 3,383 irreducible k-points): 34 s on 32 vCPUs (AMD EPYC).", "Together these used 3.9 vCPU-hours."]}}